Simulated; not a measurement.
{"series": "CHCHCCHCHC* → CCHCHC* + C2H2*, on the clean faces of conductors", "what_changes": "the face", "about": "These values are gathered from the members' own records, and the series may have further members that aren't given here. A pair of members is compared in the methods that have both. The methods disagree on it if two put it in opposite orders, each by more than any stated margin, and it's otherwise too close to tell if one is within that margin. Signs are counted likewise. A percentage is null where the mean size is within the margin. Agreement between methods doesn't show that they're right.", "quantities": [{"quantity": "the reaction's energy, in eV", "methods_and_checks": ["Plane-wave PAW DFT. rev-vdW-DF2 made the structures and vibrations, from starts that learned potentials proposed, and r²SCAN+rVV10, optB88-vdW and RPBE are single points on those structures. optB88-vdW is close kin to rev-vdW-DF2, so their agreement shows little, and RPBE has no dispersion, so it binds large fragments too weakly. A star marks what is adsorbed. Each fragment is alone in its cell on a clean face, where a film that grows is crowded and rough. Energies are electronic, with no zero-point energy unless they say so. Against 9 binding energies of H, O and small molecules on Ru, Rh and Ir, derived from measurements, the mean absolute error was 0.33 eV (29% of the mean size) in rev-vdW-DF2, 0.49 (43%) in r²SCAN+rVV10, 0.33 (29%) in optB88-vdW and 0.29 (25%) in RPBE. In rev-vdW-DF2, all of them were too strong. RPBE's error is mostly that of NH₃ and two alkanes, which it binds too weakly or not at all. In rev-vdW-DF2, 7 differences between them of over 0.2 eV (0.61 on average) were 25% off, and 100% had the right sign. So rev-vdW-DF2 missed our pass mark (0.2 eV and 25%, with differences under 50% off and 85% right in sign). Trends between faces are barely tested. No measured case had a halogen, a precursor or a large ligand, or was on Mo or a compound."], "members": [{"member": "Co(0001)", "note": "CHCHCCHCHC* changes the cell's moment by -4.6 μB in rev-vdW-DF2, but by -1.8 in r²SCAN+rVV10, so their magnetic states may differ. CCHCHC* changes the cell's moment by -4.0 μB in rev-vdW-DF2, but by -1.8 in r²SCAN+rVV10, so their magnetic states may differ.", "rev-vdW-DF2": -0.23, "r²SCAN+rVV10": -0.18, "optB88-vdW": -0.21, "RPBE": -0.24}, {"member": "W(110)", "rev-vdW-DF2": -1.15, "r²SCAN+rVV10": -1.41, "optB88-vdW": -1.13, "RPBE": -1.24}], "agreement": {"margin": 0.05, "all methods but RPBE": {"on_each_member's_sign": {"agree": 2, "disagree": 0}, "on_each_pair's_order": {"agree": 1, "disagree": 0}}, "all methods": {"on_each_member's_sign": {"agree": 2, "disagree": 0}, "on_each_pair's_order": {"agree": 1, "disagree": 0}}, "r²SCAN+rVV10 against rev-vdW-DF2": {"on_each_member's_sign": {"agree": 2, "disagree": 0}, "on_each_pair's_order": {"agree": 1, "disagree": 0}, "mean_difference": -0.105, "mean_absolute_difference_as_percent_of_the_mean_size": 22.5, "mean_absolute_difference_in_changes_between_members_as_percent_of_their_mean_size": 33.7}, "optB88-vdW against rev-vdW-DF2": {"on_each_member's_sign": {"agree": 2, "disagree": 0}, "on_each_pair's_order": {"agree": 1, "disagree": 0}, "mean_difference": 0.02, "mean_absolute_difference_as_percent_of_the_mean_size": 2.9, "mean_absolute_difference_in_changes_between_members_as_percent_of_their_mean_size": 0.0}, "RPBE against rev-vdW-DF2": {"on_each_member's_sign": {"agree": 2, "disagree": 0}, "on_each_pair's_order": {"agree": 1, "disagree": 0}, "mean_difference": -0.05, "mean_absolute_difference_as_percent_of_the_mean_size": 7.2, "mean_absolute_difference_in_changes_between_members_as_percent_of_their_mean_size": 8.7}}}, {"quantity": "the barrier, as the rise from the reactants to the highest of them, the top and the products, in eV", "methods_and_checks": ["Plane-wave PAW DFT. rev-vdW-DF2 made the structures and vibrations, from starts that learned potentials proposed, and r²SCAN+rVV10, optB88-vdW and RPBE are single points on those structures. optB88-vdW is close kin to rev-vdW-DF2, so their agreement shows little, and RPBE has no dispersion, so it binds large fragments too weakly. A star marks what is adsorbed. Each fragment is alone in its cell on a clean face, where a film that grows is crowded and rough. Energies are electronic, with no zero-point energy unless they say so. Against 15 barriers of small molecules on Ru, Rh, Ir and NiAl, derived from measurements (three are those of functionals that match molecular beams, one of them RPBE), the mean absolute error was 0.41 eV (46% of the mean size) in rev-vdW-DF2, 0.50 (55%) in r²SCAN+rVV10, 0.35 (39%) in optB88-vdW and 0.16 (18%) in RPBE. On average rev-vdW-DF2 put the 7 from the gas 0.56 eV (77%) too low, the 5 splittings on the surface 0.29 eV (31%) too low and the 3 recombinations 0.28 eV (22%) too high. In rev-vdW-DF2, 29 differences between them of over 0.2 eV (0.87 on average) were 58% off, and 86% had the right sign. So rev-vdW-DF2 missed our pass mark (0.2 eV and 25%, with differences under 50% off and 85% right in sign). RPBE met it. Trends between faces are barely tested. No measured case had a halogen, a precursor or a large ligand, or was on Mo or a silicide."], "members": [{"member": "Co(0001)", "note": "The C–C distance is already 2.13 Å in the minimum before this saddle, which is past what counts as a bond. CHCHCCHCHC* changes the cell's moment by -4.6 μB in rev-vdW-DF2, but by -1.8 in r²SCAN+rVV10, so their magnetic states may differ. CCHCHC* changes the cell's moment by -4.0 μB in rev-vdW-DF2, but by -1.8 in r²SCAN+rVV10, so their magnetic states may differ. The top changes the cell's moment by -5.5 μB in rev-vdW-DF2, but by -2.0 in r²SCAN+rVV10, so their magnetic states may differ.", "rev-vdW-DF2": 0.8, "r²SCAN+rVV10": 0.93, "optB88-vdW": 0.81, "RPBE": 0.87}, {"member": "W(110)", "rev-vdW-DF2": 0.35, "r²SCAN+rVV10": 0.33, "optB88-vdW": 0.39, "RPBE": 0.4}], "agreement": {"margin": 0.05, "all methods but RPBE": {"on_each_member's_sign": {"agree": 2, "disagree": 0}, "on_each_pair's_order": {"agree": 1, "disagree": 0}}, "all methods": {"on_each_member's_sign": {"agree": 2, "disagree": 0}, "on_each_pair's_order": {"agree": 1, "disagree": 0}}, "r²SCAN+rVV10 against rev-vdW-DF2": {"on_each_member's_sign": {"agree": 2, "disagree": 0}, "on_each_pair's_order": {"agree": 1, "disagree": 0}, "mean_difference": 0.055, "mean_absolute_difference_as_percent_of_the_mean_size": 13.0, "mean_absolute_difference_in_changes_between_members_as_percent_of_their_mean_size": 33.3}, "optB88-vdW against rev-vdW-DF2": {"on_each_member's_sign": {"agree": 2, "disagree": 0}, "on_each_pair's_order": {"agree": 1, "disagree": 0}, "mean_difference": 0.025, "mean_absolute_difference_as_percent_of_the_mean_size": 4.3, "mean_absolute_difference_in_changes_between_members_as_percent_of_their_mean_size": 6.7}, "RPBE against rev-vdW-DF2": {"on_each_member's_sign": {"agree": 2, "disagree": 0}, "on_each_pair's_order": {"agree": 1, "disagree": 0}, "mean_difference": 0.06, "mean_absolute_difference_as_percent_of_the_mean_size": 10.4, "mean_absolute_difference_in_changes_between_members_as_percent_of_their_mean_size": 4.4}}}]}